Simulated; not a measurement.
{"formula": "HgZn3Te4", "space_group": "Pmn2_1", "property": "electric field gradients and quadrupole couplings", "method": {"name": "r²SCAN+rVV10", "program": "dft", "known_error": "These runs use's own PAW data, which differ from the ground state's."}, "notes": ["The gradients are for atoms at rest. Vzz is the tensor's principal value of largest size. A coupling is the size of eQVzz/h, for the isotope's tabulated quadrupole moment Q (Stone, IAEA, INDC(NDS)-0833, 2021). A site's number counts its element's sites in the structure's order.", "Spin–orbit coupling is left out, which can move the gradients at and beside Hg and Te. In our tests it moved some heavy elements' by next to nothing, and Bi's in Bi₂Se₃ by over half.", "We haven't compared a gradient at Hg with measurement, so the known error doesn't cover it.", "The remaining notes are on the crystal's structure and ground state.", "Without spin–orbit coupling, a narrow gap in r²SCAN+rVV10 of a compound of Sb, Te, Hg or Tl can be too wide as well as too narrow.", "With spin–orbit coupling a gap in r²SCAN+rVV10 is usually too narrow, so it needn't be nearer the real one than the gap without."], "structure": {"cell": {"a": 8.719, "b": 7.549, "c": 7.193}, "sites": [["Hg", "2a", 0, 0.1658, 0], ["Zn", "2a", 0, 0.8273, 0.4953], ["Zn", "4b", 0.2496, 0.335, 0.4935], ["Te", "2a", 0, 0.1617, 0.3906], ["Te", "2a", 0, 0.8155, 0.8617], ["Te", "4b", 0.2388, 0.6594, 0.3604]], "relaxed_in": "r²SCAN+rVV10", "starting_structure": "a calculated one from the Alexandria database"}, "values": {"sites": {"Hg": {"Vzz_1e21_V_per_m2": -2.14, "asymmetry": 0.16, "Vzz_axis": "at 14° to its shortest bond (to Te)", "isotope": "201Hg", "quadrupole_coupling_size_MHz": 20.0, "highest_NQR_line_MHz": 10.1}, "Zn1": {"Vzz_1e21_V_per_m2": -0.66, "asymmetry": 0.27, "isotope": "67Zn", "quadrupole_coupling_size_MHz": 1.96, "highest_NQR_line_MHz": 0.579}, "Zn2": {"Vzz_1e21_V_per_m2": 0.46, "asymmetry": 0.59, "isotope": "67Zn", "quadrupole_coupling_size_MHz": 1.36, "highest_NQR_line_MHz": 0.384}, "Te1": {"Vzz_1e21_V_per_m2": 7.65, "asymmetry": 0.08}, "Te2": {"Vzz_1e21_V_per_m2": 5.16, "asymmetry": 0.1}, "Te3": {"Vzz_1e21_V_per_m2": 6.08, "asymmetry": 0.39}}}, "ground_state": {"method": "r²SCAN+rVV10", "program": "dft", "energy_above_hull_meV_per_atom": 9, "magnetic_order": "none"}, "run_times": {"this_property": ["r²SCAN+rVV10 single point with electric field gradients (16 atoms, 96 k-points): 35 s on 4 vCPUs (Intel Xeon)."]}}